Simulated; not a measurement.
{"formula": "UPt3", "space_group": "P6_3/mmc", "property": "orbital make-up of the electronic states", "method": {"name": "r²SCAN, with Löwdin's projections of the states", "program": "our DFT code", "known_error": "In our tests on 61 crystals, our DFT code and VASP agreed within 0.05 eV on a centre and 1 point on a share nine times in ten, but another choice of orbitals often changes a share by 10 to 60% of itself, and typically moves a centre by 0.1 eV, or by 0.3 for an early metal's d and 0.7 for a metal's p."}, "notes": ["Our DFT code projects the states on free atoms' orbitals, made orthogonal by Löwdin's method, and our own script averages over energy, so counts and shares are approximate.", "A shell's centre is the mean energy of the middle 80% of its filled states, over all its element's atoms, and its marks are the means around their 10% and 90% points. Its count includes its share of the bonds, so a formally empty shell has one too.", "Energies are from the Fermi level, and states are counted down to −12 eV, or −17 for U 6d. A shell may have gaps between its marks, so its centre is a mean and needn't be a level. Weight in a distant band can pull a mark far out, and the centre too.", "In reality the 5f states of U are much changed by spin–orbit coupling and by correlation, which are left out, so their figures are only a rough guide.", "Densities of states are of both spins, and are converged to about 5%, except beside narrow peaks and in dips. Those at the Fermi level are averaged over about 0.1 eV, so beside a steep edge they take in its tail.", "The rest of the states lies in shells that aren't named, such as most elements' outer s, or in no orbital, as between the atoms. Most metals' empty p shells aren't projected on, so their neighbours' counts and shares take in part of that weight.", "The d shell of U is wide enough to take in part of the neighbours' states, so its weight in the filled states and at the Fermi level can be too high.", "These states are calculated without spin–orbit coupling, which would split Pt 5d.", "The remaining notes are on the crystal's structure and ground state.", "A partly filled 5f shell has several states in r²SCAN, and a calculation can end in one that is up to 0.1 eV per atom above the lowest, with another gap and another ranking of the magnetic orders. In our tests, r²SCAN's volumes for metals with moments on uranium ran from 4% too small to 7% too large.", "DFT can miss strong correlation in the 5f bands of uranium, so the real states at the Fermi level may be quite different.", "r²SCAN can give a metal moments that are too large, or that the real one lacks, and can choose the wrong order."], "caution": "The crystal's structure or ground state is in some doubt; see the notes after the results.", "structure": {"cell": {"a": 5.773, "c": 4.941}, "sites": [["U", "2c", "1/3", "2/3", 0.25], ["Pt", "6h", 0.8369, 0.6738, 0.25]], "relaxed_in": "r²SCAN", "starting_structure": "a measured one from the Crystallography Open Database"}, "values": {"filled_shells": {"U 6d": {"electrons_per_atom": 3.0, "centre_eV": -3.89, "lower_mark_eV": -6.2, "upper_mark_eV": -1.0}, "U 5f": {"electrons_per_atom": 2.8, "centre_eV": -1.24, "lower_mark_eV": -3.9, "upper_mark_eV": -0.1}, "Pt 5d": {"electrons_per_atom": 8.8, "centre_eV": -3.5, "lower_mark_eV": -5.5, "upper_mark_eV": -1.4}}, "states_at_the_fermi_level_per_eV_per_atom": 1.11, "mean_states_per_eV_per_atom_in_ranges_from_the_fermi_level": {"−1.5 to 0 eV": 0.92, "−0.3 to 0 eV": 1.2, "0 to 0.3 eV": 0.8, "0 to 1.5 eV": 1.07}, "shares_at_the_fermi_level_percent": {"U 5f": 63, "Pt 5d": 26, "U 6d": 5, "the rest": 6}, "states_at_the_fermi_level_per_eV_per_atom_of_its_element": {"U 6d": 0.21, "U 5f": 2.78, "Pt 5d": 0.38}}, "ground_state": {"method": "r²SCAN", "program": "our DFT code", "energy_above_hull_meV_per_atom": 0, "magnetic_order": "ferromagnetic"}, "notes_on_the_results": {"notes": ["Within 1.5 eV of the Fermi level the density of states, per eV and atom and averaged over about 0.1 eV, is highest (2.96) at the upper end of that range. Within 1.5 eV of the Fermi level it is lowest (0.48) at +0.65 eV.", "The remaining notes are on the crystal's structure and ground state.", "The ground state's moments on uranium are the spins alone, without the orbital moments that spin–orbit coupling brings. The real moments on uranium, and their order, may be quite different, and in many such metals they vanish.", "Spin–orbit coupling takes the ground state's density of states at the Fermi level from 1.11 to 0.88 per eV per atom. So large a change may come from a sharp peak, and is then unreliable."]}, "run_times": {"this_property": ["Our DFT code, r²SCAN single point with density of states (8 atoms, 7×7×7 k-mesh, 13×13×13 k-mesh for the density of states, spin-polarised): 29 s on 16 vCPUs (AMD EPYC)."]}}